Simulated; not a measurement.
{"material": "Rb", "space_group": "Im-3m (229)", "method": "Plane-wave PAW DFT in our DFT code, on a perfect, fully ordered crystal, which may really be disordered, or stable only at another pressure or temperature. The main method, r²SCAN, relaxed it at 0 K within its space group, and searched its primitive cell for a lower electronic or magnetic state. Its Fermi surface is in r²SCAN, PBEsol, LAK (the meta-GGA of Lebeda, Aschebrock and Kümmel), HSE06 and r²SCAN with spin–orbit coupling, all from that structure and any moments, with no further search. Spin–orbit coupling is left out unless it's named. The interpolated bands were cut into sheets at a row of energies, for a thermal mean at 295 K, and Chambers's formula was summed over the electrons' semiclassical orbits on them, without magnetic breakdown. Except in any section on phonons, the scattering isn't calculated. Every state is assumed to have either the same mean free path λ or the same relaxation time, whose size then cancels from the weak-field Hall coefficient.", "definitions": "The Hall tensor R is that of E = (R B) × J, and is negative for electrons. Its mean is a third of its trace. The Hall density is 1/|eR|, from that mean, and counts the carriers only for a single round pocket. ρλ is the resistivity times an equal path, and its mean is that of the mean conductivity. The Hall mobility is the size of the mean R over the mean resistivity, so in an anisotropic metal it mixes directions. It's left out where the anisotropy is extreme, or puts it above the mobility for every choice of axes. The ballistic conductance is per area of the named plane. x lies along a, y in the plane of a and b, and z at right angles to both.", "tests": "Our tests, as shares of a Hall tensor's largest component (or of 0.5e-10 m³/C, if that is more), for assumed scattering: in the main method, finer meshes and sheets moved about 4,000 metals' tensors at 0 K by a median 0.3%, about one in 100 by over 10%, and the worst by 56%. Our own sum over the triangles stands in for the orbits where the usual sheets failed, where ρλ differs over tenfold between directions, or where the tensors at 0 and 295 K lie very far apart. In PBEsol, VASP with BoltzTraP2 repeated 131 cells of up to 8 atoms within a median 2.5% for equal paths and 5% for equal times, though a tenth were over about 20% off, and the worst 73%. The finer settings moved the mean transverse magnetoresistance at 100 T nm by a median 0.3% of itself and up to 20%, where it's over 0.001%. HSE06's k-mesh is twice as coarse as the others', and neither it nor the phonons' meshes were tested.", "lab_check": "Our Hall coefficients missed their lab check, which was fixed beforehand for equal paths. In 16 nonmagnetic elements at room temperature, the main method's differed from the measured ones by a median 59%, and had the wrong sign in 5 of the 14 that aren't near zero. For equal times they differed by 41%, with one of those signs wrong and another value near zero, and with the phonons' own scattering by 24% (in 15), with none wrong. Most of the measurements were taken at second hand, and one doubtful one was left out.", "series": ["Elemental metals: Hall coefficients"], "with_the_phonons'_scattering": {"method": "The linearised Boltzmann equation was solved at 295 K, at each functional's own 0 K lattice and without spin–orbit coupling, with harmonic phonons and their couplings from density-functional perturbation theory. It leaves out thermal expansion, anharmonicity, defects and all other scattering. The mean free path is ρλ over the resistivity, averaged over three axes.", "by_method": {"r²SCAN": {"Hall_coefficient_1e-10_m3_C": -5.9, "resistivity_uohm_cm": 4.94, "mean_free_path_nm": 53.5, "Hall_mobility_cm2_V_s": 120.0, "cell_lengths_A": [5.746, 5.746, 5.746]}, "PBEsol": {"Hall_coefficient_1e-10_m3_C": -5.25, "resistivity_uohm_cm": 13.8, "mean_free_path_nm": 18.0, "Hall_mobility_cm2_V_s": 38.0, "cell_lengths_A": [5.569, 5.569, 5.569]}, "RPBE": {"Hall_coefficient_1e-10_m3_C": -6.15, "resistivity_uohm_cm": 15.8, "mean_free_path_nm": 17.4, "Hall_mobility_cm2_V_s": 39.0, "cell_lengths_A": [5.861, 5.861, 5.861]}}, "the_resistivity's_lab_check": "This method passed its lab check on elemental metals. At room temperature the main method differed from the measured phonon-limited resistivities of 7 nonmagnetic cubic metals by 8% on average (6 too low), and gave no value for one hexagonal one. In the one magnet, whose scattering by spins it leaves out, it was 55% too low. It differed from less certain values for Ru by 13% on average (all too low)."}, "Hall_coefficient_at_295_K_for_assumed_scattering_1e-10_m3_C": {"r²SCAN": {"equal_mean_free_paths": -5.92, "equal_relaxation_times": -5.91}, "PBEsol": {"equal_mean_free_paths": -5.92, "equal_relaxation_times": -5.88}, "LAK": {"equal_mean_free_paths": -5.92, "equal_relaxation_times": -5.91}, "HSE06": {"equal_mean_free_paths": -5.92, "equal_relaxation_times": -5.9}, "r²SCAN with spin–orbit coupling": {"equal_mean_free_paths": -5.92, "equal_relaxation_times": -5.91}}, "its_mean_for_equal_paths": {"sign": "All 5 methods with a value have it negative, though they share that assumption.", "range_across_methods_1e-10_m3_C": 0.0, "as_percent_of_their_mean_size": 0.0}, "from_that_mean": {"r²SCAN": {"sign": "as of electrons", "Hall_density_1e22_per_cm3": 1.05, "Hall_density_per_atom": 0.999, "Hall_mobility_for_each_nm_of_path_cm2_V_s": 2.24}, "PBEsol": {"sign": "as of electrons", "Hall_density_1e22_per_cm3": 1.05, "Hall_density_per_atom": 1.0, "Hall_mobility_for_each_nm_of_path_cm2_V_s": 2.24}, "LAK": {"sign": "as of electrons", "Hall_density_1e22_per_cm3": 1.05, "Hall_density_per_atom": 0.999, "Hall_mobility_for_each_nm_of_path_cm2_V_s": 2.24}, "HSE06": {"sign": "as of electrons", "Hall_density_1e22_per_cm3": 1.05, "Hall_density_per_atom": 1.0, "Hall_mobility_for_each_nm_of_path_cm2_V_s": 2.24}, "r²SCAN with spin–orbit coupling": {"sign": "as of electrons", "Hall_density_1e22_per_cm3": 1.05, "Hall_density_per_atom": 0.999, "Hall_mobility_for_each_nm_of_path_cm2_V_s": 2.24}}, "by_band_in_r²SCAN_for_equal_paths": {"about": "The bands near the Fermi level, upwards in energy, but for those with next to no part. Two that a screw axis sticks together on a face of the zone count as one.", "bands": [{"percent_of_the_conductivity": 100.0, "part_of_the_mean_Hall_coefficient_1e-10_m3_C": -5.92}]}, "magnetoresistance": {"about": "The rise of the resistivity in a field, in % and to no finer than 0.001, for equal paths. It depends only on the field times the path. A mean is over fields and currents along x, y and z. These values have no lab check.", "transverse_mean": {"r²SCAN": {"100 T nm": 0.0, "1000 T nm": 0.013}, "PBEsol": {"100 T nm": 0.001, "1000 T nm": 0.051}, "LAK": {"100 T nm": 0.0, "1000 T nm": 0.014}, "HSE06": {"100 T nm": 0.0, "1000 T nm": 0.022}, "r²SCAN with spin–orbit coupling": {"100 T nm": 0.0, "1000 T nm": 0.014}}, "longitudinal_mean": {"r²SCAN": {"100 T nm": 0.0, "1000 T nm": 0.006}, "PBEsol": {"100 T nm": 0.001, "1000 T nm": 0.035}, "LAK": {"100 T nm": 0.0, "1000 T nm": 0.005}, "HSE06": {"100 T nm": 0.0, "1000 T nm": 0.014}, "r²SCAN with spin–orbit coupling": {"100 T nm": 0.0, "1000 T nm": 0.006}}}, "Fermi_surface": {"r²SCAN": {"rho_lambda_1e-16_ohm_m2": 26.4, "mean_speed_1e5_m_s": 7.89, "ballistic_conductance_1e15_S_m2": {"(001)": 0.285, "(110)": 0.283, "(111)": 0.284}}, "PBEsol": {"rho_lambda_1e-16_ohm_m2": 26.4, "mean_speed_1e5_m_s": 7.31, "ballistic_conductance_1e15_S_m2": {"(001)": 0.285, "(110)": 0.283, "(111)": 0.286}}, "LAK": {"rho_lambda_1e-16_ohm_m2": 26.4, "mean_speed_1e5_m_s": 8.02, "ballistic_conductance_1e15_S_m2": {"(001)": 0.285, "(110)": 0.283, "(111)": 0.284}}, "HSE06": {"rho_lambda_1e-16_ohm_m2": 26.4, "mean_speed_1e5_m_s": 8.39, "ballistic_conductance_1e15_S_m2": {"(001)": 0.285, "(110)": 0.283, "(111)": 0.285}}, "r²SCAN with spin–orbit coupling": {"rho_lambda_1e-16_ohm_m2": 26.4, "mean_speed_1e5_m_s": 7.88, "ballistic_conductance_1e15_S_m2": {"(001)": 0.285, "(110)": 0.283, "(111)": 0.284}}}, "at_0_K": {"Hall_coefficient_1e-10_m3_C": {"r²SCAN": {"equal_mean_free_paths": -5.92, "equal_relaxation_times": -5.91}}, "largest_change_of_a_component_with_finer_meshes_and_sheets_in_r²SCAN": {"equal_mean_free_paths": {"1e-10_m3_C": 0.002, "percent_of_the_largest_component": 0.0}, "equal_relaxation_times": {"1e-10_m3_C": 0.002, "percent_of_the_largest_component": 0.0}}}, "second_code": {"method": "VASP 6.6.1's PBEsol bands on the same structure, interpolated by BoltzTraP2 and summed at 295 K by our own code. That interpolation converges slowly where bands cross, so its values on a coarser mesh are given too.", "Hall_coefficient_1e-10_m3_C_from_1785_distinct_k_points": {"equal_mean_free_paths": -5.92, "equal_relaxation_times": -5.87}, "Hall_coefficient_1e-10_m3_C_from_819_distinct_k_points": {"equal_mean_free_paths": -5.92, "equal_relaxation_times": -5.87}, "largest_difference_from_dft's_PBEsol_as_percent_of_its_largest_component": {"equal_mean_free_paths": 0.1, "equal_relaxation_times": 0.0}}, "copper_calculated_likewise": {"Hall_coefficient_at_295_K_1e-10_m3_C": {"with_the_phonons'_scattering": {"r²SCAN": -0.399, "PBEsol": -0.389, "RPBE": -0.477}, "equal_mean_free_paths": {"r²SCAN": -0.357, "PBEsol": -0.358, "LAK": -0.35, "HSE06": -0.375}, "equal_relaxation_times": {"r²SCAN": -0.452, "PBEsol": -0.453, "LAK": -0.444, "HSE06": -0.472}}, "transverse_magnetoresistance_at_100_T_nm_percent": {"r²SCAN": 0.027, "PBEsol": 0.027, "LAK": 0.027, "HSE06": 0.028}}, "structure_in_r²SCAN": {"conventional_cell": {"lengths_A": [5.7458, 5.7458, 5.7458], "angles_deg": [90.0, 90.0, 90.0]}, "primitive_vectors_A": [[-2.8729, 2.8729, 2.8729], [2.8729, -2.8729, 2.8729], [2.8729, 2.8729, -2.8729]], "fractional_sites": [["Rb", 0.0, 0.0, 0.0]]}, "run_times": ["r²SCAN relaxation of the crystal, with a search for lower electronic states, in our DFT code (1 atoms): 20 s on 32 vCPUs (Intel Xeon).", "r²SCAN Fermi sheets at 295 K, with their orbits in a magnetic field, in our DFT code (1 atoms): 10 s on 16 vCPUs (AMD EPYC).", "r²SCAN Fermi sheets at 0 K, with their orbits in a magnetic field, in our DFT code, 2 runs (1 atoms): 9 to 13 s each on 16 vCPUs (AMD EPYC, Intel Xeon).", "PBEsol Fermi sheets at 295 K, with their orbits in a magnetic field, in our DFT code (1 atoms): 8 s on 16 vCPUs (AMD EPYC).", "LAK Fermi sheets at 295 K, with their orbits in a magnetic field, in our DFT code (1 atoms): 9 s on 16 vCPUs (AMD EPYC).", "HSE06 Fermi sheets at 295 K, with their orbits in a magnetic field, in our DFT code (1 atoms): 7 s on 16 vCPUs (AMD EPYC).", "r²SCAN with spin–orbit coupling Fermi sheets at 295 K, with their orbits in a magnetic field, in our DFT code (1 atoms): 18 s on 16 vCPUs (Intel Xeon).", "r²SCAN phonons and their Hall coefficient, in our DFT code (1 atoms): 45 s on 32 vCPUs (AMD EPYC).", "PBEsol relaxation of the crystal, with a search for lower electronic states, in our DFT code (1 atoms): 17 s on 32 vCPUs (AMD EPYC).", "PBEsol phonons and their Hall coefficient, in our DFT code (1 atoms): 57 s on 32 vCPUs (AMD EPYC 9755).", "RPBE relaxation of the crystal, with a search for lower electronic states, in our DFT code (1 atoms): 20 s on 32 vCPUs (Intel Xeon).", "RPBE phonons and their Hall coefficient, in our DFT code (1 atoms): 57 s on 32 vCPUs (AMD EPYC)."]}